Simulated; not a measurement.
{"property": "capture of carriers at a defect's level", "host": "wurtzite ZnO", "formula": "ZnO", "space_group": "P6_3mc", "defect": "Ag on a site of Zn next to N on a site of O", "symbol": "Ag_Zn–N_O", "level": "(+1/0)", "method": "Every value is calculated by DFT, and not measured, in our plane-wave PAW DFT code. Each is under its method's name: the screened hybrid HSE06; DD-r²SCAN, which is r²SCAN with a share of 1/ε∞ = 0.229 of unscreened exact exchange; the middle-range hybrid HISS; or plain r²SCAN, whose gap is too narrow. The cell has 140 sites, on r²SCAN's lattice, with one mean-value k-point and smooth cutoffs centred on 510 eV (HSE06 and HISS) and 540 eV (DD-r²SCAN and r²SCAN). Each charge's start came from a search of many sites, shapes and spins in r²SCAN and HSE06, on an earlier build. HSE06 relaxed those starts. To find two states that a downhill path joins, one charge's structure is then given the other charge and relaxed. Each method relaxed both states at those spins, and followed each along the line through the minima, with closed shells kept unpolarised. Lower electronic states were searched for at both minima's structures, and not at the other points. The points take a looser SCF tolerance than the default, which moved a test's energy by under 0.2 meV. Where the carrier leaves its orbital on the defect, the difference of the two curves is extended as a straight line. Levels have Kumagai and Oba's correction (Phys. Rev. B 89, 195205), and count from that method's own band edges. The ions beyond the cell are added, as a second vibration that a point charge displaces, to the relaxation energies, Huang–Rhys factors, light, barriers and cross-sections. Cross-sections follow Alkauskas, Yan and Van de Walle (Phys. Rev. B 90, 075202), on each method's anharmonic curves. All take HSE06's electron–phonon coupling with the bands within 26 meV of the edge, uncorrected for the cell's charge, and a point charge's Sommerfeld factor at HSE06's harmonic mean mass. That analysis is by our own code. There is no spin–orbit coupling, dispersion term, vibrational entropy or narrowing of the gap by vibrations.", "lab_check": {"result": "This kind missed most of the marks that were set before it was compared with measurements. Only its levels passed. The figures are HSE06's, mostly for Si, Ge and GaN, and no gate oxide or silicon nitride was checked.", "levels": "Passed in HSE06 and DD-r²SCAN, and missed in the other two. 55 of 57 were found, and missed by 0.13 eV on average (10% of the gap), and by up to 0.67. DD-r²SCAN's missed by 0.13, HISS's by 0.18 and r²SCAN's by 0.28. Differences within a host missed by 0.14 eV, which is 90% of their mean size, though those over 0.2 eV had the right sign in 93% of pairs. The only three in oxides (Ga₂O₃ and ZnO) were all about 0.4 eV too shallow (34 to 71% of their depth). HSE06's gaps of GaN and AlN are 8% too narrow, and the other hybrids' 5 to 16% too wide. Oxides' gaps may be further off.", "relaxation_energies": "Missed. 20 were too large by 0.17 eV on average (53% of the measured mean), as an offset and not a factor, and the other hybrids' were larger still. In GaN about 0.07 eV of that comes from how the measured ones are defined. Changes within a host were good to 28%, and those over 0.1 eV had the right sign in 96% of pairs. Ten phonon energies were 37% too low, largely as they leave out the ions beyond the cell.", "light": "Missed. All 16 energies were too low, by 0.45 eV on average (17%; DD-r²SCAN's missed by 12% and HISS's by 11%) and by up to 1.3 in ZnO, though changes over 0.2 eV within a host all had the right sign. Ten widths in GaN were within 11% on average, but their order was unreliable.", "cross_sections": "Missed badly. 30 of 44 got a value. The 16 that release under three times their relaxation energy were off by a median factor of 10, and by up to 10⁵. The other 14 were off by a median factor of about 6,000, and by up to 10¹⁰ or more, nearly all too low, as were all 7 at attractive centres.", "barriers": "Missed. The cross-sections' own had a value for only 11, which missed by 0.02 eV on average, or as much as their size. Of the 16 classical barriers on the curves, 8 were under 0.1 eV, and the rest were 0.12 to 2.3 eV. So a high barrier or a small cross-section here doesn't show that the real capture is slow."}, "known_error": "A random sample, of 69 levels of 25 defects, was repeated in HSE06 in a cell about twice as large, at one k-point. In gaps over 2 eV the levels moved by 0.3% of the gap on average, the relaxation energies by 1.5% of their mean and the barriers by 5% of theirs. In narrower gaps those were 1.3%, 7% and 27%, the last mostly in a few cases. Cross-sections typically moved under twofold, but at worst by over 10⁵ (in Ge). By the later, fuller set of those repeats, about one in nine distances between the minima, and one in seven Huang–Rhys factors, moved by 10% or more. Searching 26 crossings in all coordinates changed their barriers by about 20% of their mean, and lowered 5 by over 0.1 eV. In a small cell, VASP's HSE06 repeated 172 sums of the two relaxation energies to 0.3% of their mean in the wider gaps, and to 0.5% in the narrower. In one more it ended in another electronic state, and was 55% higher. A barrier that rests on an extended curve is rough. Searching 61 defects again, with three times the random moves, found a lower state at 7 of their 183 stable charges (4%).", "definitions": "Q is the mass-weighted distance along the straight line from the higher charge's minimum (x = 0) to the lower's (x = 1). A charge's relaxation energy is its energy at the other's structure above its own minimum. Its phonon energy is from the cell's curvature along Q about that minimum, and its Huang–Rhys factor counts the phonons in its relaxation. A barrier on the curves is the least classical energy at which the two states meet, with the carrier at its band's edge. Tunnelling or a crossing off the line can make a real activation energy far lower, and a repulsive centre's field adds to it. Marcus's is (released − λ)²/4λ, for the mean relaxation energy λ, where the two are within twofold. A capture is inverted if it releases more than the final charge's relaxation energy. Light's energies are vertical ones, between the level and that band's edge. They're given where they lie in the gap and both charges keep the carrier on the defect, and don't show that it glows. A width is at half height, for a Gaussian. It takes one vibration along the line for all those in the cell, and so is narrower than they would give wherever soft and stiff ones both take part. A cross-section is for direct capture by many phonons alone, into one final structure, and is the coefficient over √(3kT/m), with the density-of-states mass. It leaves out capture through excited or hydrogen-like states, other vibrations, Auger capture and light, so a real one can be far larger. The carrier is taken to be in its band, though many oxides trap holes by themselves. A host's atom between the sites, with an empty site beside it, has sometimes just swung aside by about 1 Å, with its bonds whole. A small v is a vacancy.", "notes_with_values_in_HSE06_unless_they_name_another_method": ["Some of these results are doubtful; see the notes after them."], "band_gap_eV": {"HSE06": 2.54, "DD-r²SCAN": 3.35, "HISS": 3.46, "r²SCAN": 1.26}, "level_above_valence_band_eV": {"HSE06": 1.64, "DD-r²SCAN": 2.06, "HISS": 2.17, "r²SCAN": 0.84}, "distance_between_the_minima_u½Å": {"HSE06": 4.69, "DD-r²SCAN": 4.59, "HISS": 4.74, "r²SCAN": 4.13}, "longest_move_of_an_atom_Å": {"HSE06": 0.32, "DD-r²SCAN": 0.32, "HISS": 0.32, "r²SCAN": 0.31}, "part_of_each_relaxation_energy_from_ions_beyond_the_cell_eV": 0.21, "states": [{"charge": 1, "net_spin_μB": 1, "structure_in_HSE06": "One Ag lies 0.82 Å from a 4-fold site of Zn, with 1 N at 2.12 Å, 4 O at 2.33 to 2.71 Å and 3 Zn at 2.71 to 2.80 Å. One N lies 0.79 Å from a 4-fold site of O, with 1 O at 1.26 Å, 1 Zn at 1.99 Å and 1 Ag at 2.12 Å. A 4-fold site of O is empty, 1.27 Å from the Ag and 2.50 Å from the N. Those two atoms are 2.12 Å apart. Of the host's other atoms, these have drawn apart: Zn–O from 1.97 to 2.93 Å.", "relaxation_energy_eV": {"HSE06": 0.83, "DD-r²SCAN": 0.87, "HISS": 0.98, "r²SCAN": 0.67}, "phonon_energy_meV": {"HSE06": 14, "DD-r²SCAN": 15, "HISS": 15, "r²SCAN": 15}, "Huang_Rhys_factor": {"HSE06": 46.0, "DD-r²SCAN": 48.0, "HISS": 54.0, "r²SCAN": 34.0}}, {"charge": 0, "net_spin_μB": 2, "structure_in_HSE06": "One Ag lies 0.77 Å from a 4-fold site of Zn, with 1 N at 2.21 Å, 4 O at 2.34 to 2.93 Å and 3 Zn at 2.52 to 2.60 Å. One N lies 0.52 Å from a 4-fold site of O, with 1 O at 1.25 Å, 1 Zn at 2.00 Å and 1 Ag at 2.21 Å. A 4-fold site of O is empty, 1.24 Å from the Ag and 2.79 Å from the N. Those two atoms are 2.21 Å apart. Of the host's other atoms, these have drawn apart: Zn–O from 1.97 to 2.99 Å.", "relaxation_energy_eV": {"HSE06": 0.92, "DD-r²SCAN": 0.95, "HISS": 1.04, "r²SCAN": 0.73}, "phonon_energy_meV": {"HSE06": 19, "DD-r²SCAN": 20, "HISS": 20, "r²SCAN": 18}, "Huang_Rhys_factor": {"HSE06": 41.0, "DD-r²SCAN": 41.0, "HISS": 44.0, "r²SCAN": 32.0}}], "electron_capture": {"reaction": "Ag_Zn–N_O(+1) + e⁻ → Ag_Zn–N_O(0)", "centre": "attractive", "energy_released_eV": {"HSE06": 0.9, "DD-r²SCAN": 1.29, "HISS": 1.29, "r²SCAN": 0.42}, "barrier_rests_on_an_extended_curve_in": "DD-r²SCAN and HISS", "barrier_on_the_curves_eV": {"HSE06": 0.0, "DD-r²SCAN": 0.03, "HISS": 0.02, "r²SCAN": 0.03}, "Marcus's_barrier_eV": {"HSE06": 0.0, "DD-r²SCAN": 0.04, "HISS": 0.02, "r²SCAN": 0.03}, "emitted_light_eV": {"DD-r²SCAN": 0.35, "HISS": 0.26}, "absorbed_light_that_frees_the_carrier_eV": {"HSE06": 1.73, "DD-r²SCAN": 2.17, "HISS": 2.27, "r²SCAN": 1.09}, "doubts_on_the_cross_section": "A value over 1.7e-13 cm² passes what s-wave scattering allows at 300 K, so it only shows that the capture is very fast.", "direct_multiphonon_cross_section_at_300_K_cm²": {"HSE06": 1.9e-12, "DD-r²SCAN": 8.4e-13, "HISS": 1.3e-12, "r²SCAN": 3.4e-13}, "its_range_among_the_hybrids_in_decades": 0.4, "in_HSE06": {"coupling_eV_per_u½Å": 0.09, "coupling_taken_at": "Ag_Zn–N_O(0)", "Sommerfeld_factor_at_300_K": 8.9, "coefficient_at_300_K_cm³_per_s": 4.4e-05, "cross_section_cm²": {"150 K": 4.7e-12, "450 K": 1.1e-12}, "its_activation_energy_near_300_K_eV": -0.04}}, "hole_capture": {"reaction": "Ag_Zn–N_O(0) + h⁺ → Ag_Zn–N_O(+1)", "centre": "neutral", "energy_released_eV": {"HSE06": 1.64, "DD-r²SCAN": 2.06, "HISS": 2.17, "r²SCAN": 0.84}, "barrier_on_the_curves_eV": {"r²SCAN": 0.01}, "Marcus's_barrier_eV": {"HSE06": 0.17, "DD-r²SCAN": 0.36, "HISS": 0.34, "r²SCAN": 0.01}, "emitted_light_eV": {"HSE06": 0.82, "DD-r²SCAN": 1.18, "HISS": 1.19, "r²SCAN": 0.17}, "its_width_at_0_K_eV": {"HSE06": 0.36, "DD-r²SCAN": 0.37, "HISS": 0.39}, "absorbed_light_that_frees_the_carrier_eV": {"DD-r²SCAN": 3.0, "HISS": 3.2}, "doubts_on_the_cross_section": "With the coupling at Ag_Zn–N_O(0) instead, HSE06 gives 4e-20 cm².", "direct_multiphonon_cross_section_at_300_K_cm²": {"HSE06": 3.1e-18, "DD-r²SCAN": 7.8e-21, "HISS": 1.8e-20, "r²SCAN": 1.7e-15}, "its_range_among_the_hybrids_in_decades": 2.6, "in_HSE06": {"coupling_eV_per_u½Å": 0.0059, "coupling_taken_at": "Ag_Zn–N_O(+1)", "Sommerfeld_factor_at_300_K": 1.0, "coefficient_at_300_K_cm³_per_s": 2.7e-11, "cross_section_cm²": {"150 K": 7.8e-19, "450 K": 9.8e-18}, "its_activation_energy_near_300_K_eV": 0.07}}, "agreement_between_methods": {"the_level_lies": {"in the gap's upper half": "HSE06, DD-r²SCAN, HISS and r²SCAN"}, "the_lower_barrier_on_the_curves_is": {"the electron's": "HSE06, DD-r²SCAN and HISS", "neither, within 0.05 eV or both too high": "r²SCAN"}, "the_electron's_capture_is": {"not inverted": "HSE06 and r²SCAN", "inverted": "DD-r²SCAN and HISS"}, "the_hole's_capture_is": {"inverted": "HSE06, DD-r²SCAN, HISS and r²SCAN"}, "range_of_λ_among_the_hybrids_as_percent_of_its_mean": 15}, "atoms_in_HSE06": {"orbital_that_takes_the_carrier": "By Löwdin's projections at x = 0.5 and one k-point, which can make like atoms differ, it has 20% on Ag1 (mostly s), 11% on N1 (mostly p), 11% on Zn4 (mostly s), 10% on Zn2 (mostly s), 10% on Zn3 (mostly s) and 5% on O4 (mostly p), and 6% on the half of the atoms that is furthest from the defect.", "bonds_and_near_distances_that_change_most_Å_from_+1_to_0": ["Zn3–Ag1 2.801 → 2.596", "Zn2–Ag1 2.792 → 2.590", "Zn4–Ag1 2.710 → 2.519", "Ag1–N1 2.124 → 2.214", "Zn4–O4 1.926 → 2.004", "O4–Zn5 2.033 → 1.961"], "columns": "atom | place at x = 0, in Å from the defect's middle | move to x = 1, in Å | moments at x = 0 and 1, in μB | Bader charges likewise", "nearest_atoms": ["Ag1 | -0.39 0.22 -0.68 | 0.04 -0.03 0.13 | -0.03 0.12 | 0.34 0.18", "N1 | -0.32 0.19 1.44 | -0.17 0.09 0.21 | 0.85 1.05 | -0.13 -0.12", "O1 | -1.37 0.80 1.78 | -0.14 0.08 0.27 | 0.40 0.51 | -0.70 -0.70", "Zn1 | 1.06 -0.62 2.62 | -0.02 0.01 -0.03 | 0.05 0.08 | 1.29 1.28", "Zn2 | 2.32 0.56 -0.10 | -0.11 -0.13 -0.10 | -0.08 0.00 | 1.16 1.04", "Zn3 | 0.68 -2.30 -0.11 | 0.05 0.16 -0.10 | -0.08 0.00 | 1.16 1.05", "Zn4 | 0.75 -0.43 -3.06 | 0.00 0.00 0.32 | -0.05 0.03 | 1.21 1.08", "O2 | -2.60 -0.47 -0.82 | 0.02 0.02 0.02 | 0.00 0.01 | -1.28 -1.28", "O3 | -0.90 2.49 -0.82 | -0.01 -0.03 0.03 | 0.00 0.01 | -1.28 -1.28", "O4 | -0.91 0.53 -3.32 | 0.01 -0.01 -0.08 | -0.03 0.01 | -1.28 -1.30", "Zn5 | -0.93 0.54 -5.35 | 0.03 -0.02 -0.01 | 0.00 0.00 | 1.30 1.30"]}, "curves_in_HSE06": {"columns": "x | Q in u½Å | the cell's energy in eV above its own minimum, of Ag_Zn–N_O(+1) | of Ag_Zn–N_O(0). Brackets mark a point that the curve leaves out, as one charge's electrons are changing their state there or before it, and a dash one that wasn't obtained.", "points": ["-2.10 | -9.84 | 2.641 | –", "-1.59 | -7.46 | 1.428 | –", "-1.07 | -5.03 | 0.616 | (1.922)", "-0.50 | -2.35 | 0.131 | (1.302)", "0.00 | 0.00 | 0.000 | 0.707", "0.25 | 1.17 | 0.035 | 0.427", "0.50 | 2.34 | 0.143 | 0.203", "0.75 | 3.52 | 0.334 | 0.054", "1.00 | 4.69 | 0.617 | 0.000", "1.41 | 6.60 | 1.301 | 0.169", "1.76 | 8.23 | 2.119 | 0.628", "2.10 | 9.84 | (3.151) | 1.429", "2.43 | 11.41 | – | 2.636"]}, "host_crystal": {"primitive_cell_Å": ["3.2354 0.0000 0.0000", "-1.6177 2.8020 0.0000", "0.0000 0.0000 5.2115"], "supercell_matrix": [[2, 4, -1], [1, -3, -1], [-4, -3, -1]], "nearest_image_Å": 12.4, "means_over_directions_in_r²SCAN": {"optical_permittivity": 4.36, "static_permittivity": 9.08, "mean_longitudinal_optical_phonon_meV": 70}, "masses_of_one_band_and_valley_in_HSE06": {"electron": {"density_of_states": 0.25, "harmonic_mean": 0.25}, "hole": {"density_of_states": 1.7, "harmonic_mean": 0.7}}}, "notes_on_the_results": {"notes_with_values_in_HSE06_unless_they_name_another_method": ["Ag_Zn–N_O(+1) is never the lowest charge (a negative U), by at least 0.34 eV: +2 and 0 are equal at 0.96 eV from the valence band's edge.", "In r²SCAN the search's lowest Ag_Zn–N_O(+1) had a net spin of 3 μB, but that method's values here are at HSE06's spin.", "This Ag_Zn–N_O(0) lies 1.02 eV above the lowest that was found at that charge, and so is metastable. The level between the two charges' lowest states is at 0.62 eV from the valence band's edge."]}, "run_times": ["HSE06 relaxation and search for lower electronic states in our DFT code, 4 runs (140 atoms): 24 to 70 s each on one H100.", "HSE06 in our DFT code: both charges' relaxations, the points of both curves, and the searches for lower electronic states (140 atoms): 184 s on one H100.", "HSE06 relaxation of the perfect supercell, and band edges in the primitive cell, in our DFT code (140 atoms): 13 s on one H200.", "HSE06 electron–phonon couplings with the band edges in our DFT code (140 atoms): 127 s on one H100.", "DD-r²SCAN in our DFT code: both charges' relaxations, the points of both curves, and the searches for lower electronic states (140 atoms): 234 s on one H100.", "DD-r²SCAN relaxation of the perfect supercell, and band edges in the primitive cell, in our DFT code (140 atoms): 17 s on one H200.", "HISS in our DFT code: both charges' relaxations, the points of both curves, and the searches for lower electronic states (140 atoms): 255 s on one H100.", "HISS relaxation of the perfect supercell, and band edges in the primitive cell, in our DFT code (140 atoms): 26 s on one H200.", "r²SCAN in our DFT code: both charges' relaxations, the points of both curves, and the searches for lower electronic states (140 atoms): 1,096 s on 32 vCPUs (AMD EPYC 9755).", "r²SCAN relaxation of the perfect supercell, and band edges in the primitive cell, in our DFT code (140 atoms): 12 s on 32 vCPUs (AMD EPYC)."]}